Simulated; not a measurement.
{"formula": "CdZnSe2", "space_group": "I-42d", "property": "point defect", "of": {"defect": "N on Se's site"}, "method": {"name": "HSE06 supercell at one k-point, with the atoms held where r²SCAN+rVV10 left them after a search in PBEsol, and corrected for its size", "program": "VASP 6.6.1, with our DFT code for the band gap and the permittivities, and pydefect 0.10.1 for the correction", "known_error": "Only two deep acceptors' levels were checked, which were 0.06 and 0.13 eV deeper than measured."}, "notes": ["Charges from +1 to −1 were calculated, in a supercell of 48 atoms whose images lie 11.0 Å apart. There, at one mean-value k-point, away from Γ, VASP relaxed ten defect structures with PBEsol, and then, with r²SCAN+rVV10, the best at each charge that the defect held. A relaxation stops, often at its first step in the second functional, once it is predicted to gain under 4 meV more in the first or 8 meV in the second, and that gain is counted. One that runs out of steps may have up to 50 meV left. The size correction (after Kumagai and Oba) uses a static permittivity of 9.7.", "Only the nearest neighbours are listed, so longer bonds may be left out.", "The remaining notes are on the crystal's structure and ground state.", "The gap in r²SCAN+rVV10 is typically 20 to 30% too narrow, by our tests."], "caution": "Some of these results are doubtful; see the notes after them.", "values": {"host_band_gap_eV": 1.9, "stable_charges": [1, -1], "further_charges_may_be_stable": true, "transition_levels": [{"charges": "+1/-1", "above_valence_band_eV": 0.14, "below_conduction_band_eV": 1.76}]}, "structure": {"cell": {"a": 5.895, "c": 11.604}, "sites": [["Cd", "4a", 0, 0, 0], ["Zn", "4b", 0, 0, 0.5], ["Se", "8d", 0.278, 0.25, 0.125]], "relaxed_in": "r²SCAN+rVV10", "starting_structure": "a calculated one from the Alexandria database"}, "ground_state": {"method": "r²SCAN+rVV10", "program": "our DFT code", "energy_above_hull_meV_per_atom": 4, "magnetic_order": "none"}, "notes_on_the_results": {"notes": ["VASP then ran HSE06 on three of the defect's structures and on the perfect cell, with the atoms held. Those are the states that were stable in r²SCAN or might become so, and the hybrid hasn't tested any other charge. The valence-band top is the perfect cell's highest level, moved by r²SCAN's step from its k-point to the true top, and the gap of 1.9 eV is HSE06's by our DFT code.", "As the Fermi level rises through the gap, the defect's charge goes from +1 to −1. (+1/−1) lies 0.14 eV above the valence-band top and 1.76 eV below the conduction-band bottom. It takes more than one electron at once, but there the charge 0 lies 0.07 eV higher by a hydrogen-like estimate, so near that a negative U isn't shown.", "Counting from the valence-band top, the study from r²SCAN+rVV10's energies, in the same gap, has (0/−1) shallow, about 0.07 eV from the valence-band top by a hydrogen-like model.", "At a charge of −1, it has 2 Zn at 1.94 Å and 2 Cd at 2.20 Å, where Se had 2 Zn at 2.45 Å and 2 Cd at 2.64 Å. At a charge of +1, it has 2 Zn at 1.99 Å, 1 Se at 1.99 Å and 1 Cd at 2.27 Å, where Se had 2 Zn at 2.45 Å and 2 Cd at 2.64 Å (of which 1 Cd is now 4.31 Å away), and lies 1.1 Å off the site, and one Se atom has moved 0.9 Å towards the defect's site.", "In HSE06 some of the charge is in a band at a charge of 0, so that state is left out.", "These further numbers aren't settled. A state at a charge of 0 isn't counted, since some of the charge is in a band. If it is counted, then by HSE06's own states, at +1, 0 and −1, (+1/0) lies 0.09 eV above the valence-band top, and (0/−1) lies 0.18 eV above the valence-band top. The energy of so spread a hole depends on the cell. At its one k-point, the perfect crystal's highest filled level lies 0.14 eV below the valence-band top, and the hole gains up to 0.11 eV by exchange with itself.", "A charge of 0 came out stable in r²SCAN, and here its energy is only an estimate, so the level that skips it may be false."]}, "run_times": {"this_property": ["Our DFT code, r²SCAN single point, 2 runs (8 atoms): 6 s (75 k-points) and 8 s (200 k-points) on 4 vCPUs (AMD EPYC).", "Our DFT code, r²SCAN single point with band energies, 3 runs (8 atoms): from 6 s (75 k-points, bands at 3 k-points) to 10 s (5×5×5 k-mesh, bands at 4 k-points) on 4 vCPUs (AMD EPYC), summing to 26 s.", "Our DFT code, HSE06 single point (8 atoms, 75 k-points): 26 s on 16 vCPUs (AMD EPYC).", "Our DFT code, r²SCAN DFPT Γ-point phonons, permittivity and Born charges with their ground state (8 atoms, 147 k-points, further k-points of its own for the field's response): 54 s on 16 vCPUs (AMD EPYC).", "pydefect, finite-size charge corrections, 12 runs: 2 to 3 s each on 4 vCPUs (AMD EPYC), summing to 29 s.", "Its runs, timed or not, include those on the perfect crystal, and the semilocal search for the defect's structures."]}}